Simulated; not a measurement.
{"formula": "LaTe3", "space_group": "Cmcm", "property": "the elastic constants, and the bulk, shear and Young's moduli, in a hybrid", "method": {"name": "small strains in a hybrid, starting from the crystal as relaxed in PBE0", "program": "dft", "run_in": "PBE0", "as_run": ["The DFT code strained the relaxed crystal in PBE0. Its stresses are corrected for a coarse k-mesh by runs of r²SCAN. r²SCAN has next to no gap there, so a second coarse mesh checks that correction. With unscreened exchange a metal's shear constants may be further off."], "by_quantity": ["bulk modulus: PBE0, Hill's mean"], "in_general": "The crystal is strained slightly along each independent direction, in the hybrid that relaxed it and its own magnetic order. Each cell's atoms are relaxed on a coarse k-mesh, and r²SCAN's change of stress on a fine one corrects for that, except in a magnetic or correlated insulator, or where a strain nearly closes r²SCAN's gap. The moduli are Hill's means at 0 K. The DFT code relaxes the crystal and each strained cell's atoms, and gives the stresses. Our own scripts combine them and fit the constants.", "caveats": ["Those differ slightly, which adds to the error of any difference between the runs, and can by itself fail a check."]}, "caution": "Some of these results are doubtful; see the notes after them.", "structure": {"cell": {"a": 4.429, "b": 27.316, "c": 4.394}, "sites": [["La", "4c", 0, 0.1712, 0.25], ["Te", "4c", 0, 0.2943, 0.25], ["Te", "4c", 0, 0.5767, 0.25], ["Te", "4c", 0, 0.9239, 0.25]], "relaxed_in": "PBE0", "starting_structure": "a calculated one from the Materials Project"}, "values": {"bulk_modulus_in_GPa": 25, "shear_modulus_in_GPa": 17, "Young's_modulus_in_GPa": 41}, "notes_on_the_results": {"notes": ["The DFT code strained the relaxed crystal in PBE0. Its stresses are corrected for a coarse k-mesh by runs of r²SCAN. r²SCAN has next to no gap there, so a second coarse mesh checks that correction. With unscreened exchange a metal's shear constants may be further off.", "Elastic constants in GPa (atoms relaxed under strains of about 2%, x along a and y in the plane of a and b): C₁₁ = 94.3, C₁₂ = 4.0, C₁₃ = 52.5, C₂₂ = 17.7, C₂₃ = 1.6, C₃₃ = 94.7, C₄₄ = 6.2, C₅₅ = 51.9, C₆₆ = 6.1.", "A polycrystal, by Hill's mean: bulk modulus 25.5 GPa, shear modulus 16.6 GPa, Young's modulus 40.9 GPa, Poisson's ratio 0.23. The crystal is so anisotropic that the mean is only a rough guide, since Reuss's and Voigt's bounds put the bulk modulus between 15.1 and 35.9 GPa and the shear modulus between 10.5 and 22.7 GPa.", "A strain moves atoms by up to 0.13 Å, so a constant may depend on the strain's size.", "With 100 k-points on the coarse mesh in place of 60, the bulk and shear moduli are 25.3 and 16.9 GPa, and single strains' stiffnesses move by up to 5%.", "Held at PBE0's lattice and not its own, and with its atoms relaxed, r²SCAN gives a bulk modulus of 32.9 GPa and a shear modulus of 18.5 GPa."], "on_the_method": {"caveats": ["With 100 k-points on the coarse mesh in place of 60, the bulk and shear moduli are 25.3 and 16.9 GPa, and single strains' stiffnesses move by up to 5%."]}}, "run_times": {"this_calculation": ["r²SCAN relaxation in a fixed cell for the elastic constants, 7 runs (8 atoms, 3,600 k-points): from 4.6 min to 18 min (both of those: 5 steps) on 16 vCPUs, summing to 56 min.", "PBE0 relaxation in a fixed cell for the elastic constants, 6 runs (8 atoms, 60 k-points): from 5.3 min (5 steps) to 19 min (4 steps) on 16 vCPUs, summing to 55 min.", "r²SCAN single point for the elastic constants, 12 runs (8 atoms): from 9 s (60 k-points) to 15 s (100 k-points) on 4 vCPUs (Intel Xeon), summing to 2.4 min.", "r²SCAN single point for the elastic constants, 6 runs (8 atoms, 3,600 k-points): 67 s to 3.0 min each on 16 vCPUs, summing to 11 min.", "PBE0 single point for the elastic constants, 3 runs (8 atoms, 100 k-points): 2.6 to 3.8 min each on 32 vCPUs (Intel Xeon), summing to 10 min.", "PBE0 single point for the elastic constants, 3 runs (8 atoms, 100 k-points): 4.1 to 5.0 min each on 16 vCPUs (AMD EPYC), summing to 14 min.", "Together these used 42 vCPU-hours."]}}